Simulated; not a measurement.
{"formula": "CaAg4Au", "space_group": "F-43m", "property": "relaxed structure and formation energy", "method": {"name": "r²SCAN", "program": "dft", "known_error": "On alloys and other crystals with few anions or none in our tests, it missed measured formation enthalpies by 0.05 eV per atom and volumes by 1.5% on average. Its competing phases and elements may have used any of our builds. Put on one zero, their energies agreed within 0.13 meV per atom in nine of ten, but about one magnetic run in fifty ended in another state."}, "notes": ["A learned potential took the relaxation's first steps, and DFT finished it. No distortion of lower symmetry was looked for, except any that an order of spins or orbitals brings, so the crystal may be unstable against one.", "The values with spin–orbit coupling rest on a further run, with no atom moved. All the others leave it out.", "The hull is built from a list of measured and predicted phases of these elements, in the same method. Most of those were relaxed by a learned potential and then loosely by DFT, which in a few left the potential's cell as it was.", "In our tests the cohesive energies of 22 transition metals missed by 0.4 eV per atom on average, and a compound carries its elements' errors in proportion.", "The states at the Fermi level are averaged over about 0.1 eV.", "The formation energy is relative to fcc Ca, fcc Ag and fcc Au.", "Our list of phases has no other structure of this formula, so none was compared."], "values": {"formation_energy_eV_per_atom": -0.217, "energy_above_hull_meV_per_atom": 73, "cohesive_energy_eV_per_atom": 3.05, "band_gap_eV": 0.0, "states_at_fermi_level_per_eV_per_atom": 0.36, "unenhanced_sommerfeld_coefficient_mJ_per_K2_per_mol_of_atoms": 0.85, "density_g_per_cm3": 9.41, "volume_Å3_per_atom": 19.67, "magnetic_order": "none", "formation_energy_with_spin_orbit_eV_per_atom": -0.212, "band_gap_with_spin_orbit_eV": 0.0, "states_at_fermi_level_with_spin_orbit_per_eV_per_atom": 0.36, "dimensions_of_bonding": 3, "is_polar": false, "nearest_neighbours_Å": {"Ag–Ag": 2.75, "Ag–Au": 3.23, "Ca–Ag": 3.23}, "neighbours": {"Ca": "12 Ag at 3.23 Å and 4 Au at 3.37 Å", "Ag": "6 Ag (3 at 2.75 and 3 at 2.76 Å), 3 Au at 3.23 Å and 3 Ca at 3.23 Å [icosahedron]", "Au": "12 Ag at 3.23 Å and 4 Ca at 3.37 Å"}, "lowest_mixture_of_other_formulas": [{"formula": "CaAgAu", "space_group": "Pnma", "share_of_atoms": 0.5, "formation_energy_eV_per_atom": -0.579, "structure_is_by_analogy": true}, {"formula": "Ag", "share_of_atoms": 0.5}], "energy_above_that_mixture_meV_per_atom": 73}, "structure": {"cell": {"a": 7.787}, "sites": [["Ca", "4a", 0, 0, 0], ["Ag", "16e", 0.6247, 0.6247, 0.6247], ["Au", "4c", 0.25, 0.25, 0.25]], "relaxed_in": "r²SCAN", "before_relaxation": {"source": "a calculated one from the Alexandria database", "space_group": "F-43m", "cell": {"a": 7.874}, "sites": [["Ca", "4a", 0, 0, 0], ["Ag", "16e", 0.6247, 0.6247, 0.6247], ["Au", "4c", 0.25, 0.25, 0.25]]}}, "notes_on_the_results": {"notes": ["No lower state came from starting with parallel spins. The first, coarse run had moments, which died in the relaxation."]}, "run_times": {"relaxation_and_ground_state": ["The learned potential PET-MAD, first guess at the structure, which DFT may not use (6 atoms): 14 s on 4 vCPUs (AMD EPYC).", "r²SCAN single point, 5 runs (6 atoms): from 7 s (7×7×7 k-mesh, light settings) to 13 s (9×9×9 k-mesh) on 4 vCPUs (AMD EPYC), summing to 51 s.", "r²SCAN relaxation, 2 runs (6 atoms, 7×7×7 k-mesh, spin-polarised, 4 steps): 20 s each on 4 vCPUs (AMD EPYC).", "r²SCAN single point with band energies (6 atoms, 7×7×7 k-mesh, bands at 72 k-points): 17 s on 4 vCPUs (AMD EPYC).", "r²SCAN single point with density of states (6 atoms, 6×6×6 k-mesh, 12×12×12 k-mesh for the density of states): 14 s on 4 vCPUs (AMD EPYC).", "r²SCAN+SOC single point with density of states (6 atoms, 6×6×6 k-mesh, 12×12×12 k-mesh for the density of states): 17 s on 16 vCPUs (AMD EPYC).", "Together these used 14 vCPU-minutes."]}}